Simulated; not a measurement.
{"formula": "LiV3O3F7", "space_group": "P1", "property": "Bader charges", "method": {"name": "r²SCAN+U (U = 1 eV on V), with Bader's analysis of the density", "program": "our DFT code", "known_error": "In our tests on over 100 crystals, our DFT code's and VASP's mean charges of an element differed by 0.01 e in the median, and by about 0.3 e at most, in perchlorates, where our DFT code's match a calculation with all the electrons."}, "notes": ["Sites are numbered by element in the order of the structure's list, and are given only where an element's atoms differ by 0.05 e or more.", "A Bader charge is not an oxidation state: in a salt it's usually smaller, and in an alloy it also counts how the atoms share the space.", "Our own script averages the atoms' charges, and gives any maximum of the density on a bond between two like atoms of a non-metal or metalloid to those atoms.", "The remaining notes are on the crystal's structure and ground state.", "In our tests on five chlorides and bromides, the gap in r²SCAN with a U was up to 1.5 eV too narrow. We have tested no fluoride, whose gap may be several eV too narrow.", "r²SCAN+U can choose the wrong magnetic order, or give one to a crystal that really has none."], "caution": "The crystal's structure or ground state is in some doubt; see the notes after the results.", "values": {"mean_charges_e": {"Li": 0.92, "V": 2.29, "O": -0.92, "F": -0.72}, "charges_of_unlike_sites_e": {"V1": 2.17, "V2": 2.3, "V3": 2.28, "V4": 2.44, "V5": 2.28, "V6": 2.29, "O1": -0.95, "O2": -0.9, "O3": -0.97, "O4": -0.88, "O5": -0.89, "O6": -0.91, "F1": -0.73, "F2": -0.72, "F3": -0.72, "F4": -0.73, "F5": -0.71, "F6": -0.76, "F7": -0.78, "F8": -0.73, "F9": -0.72, "F10": -0.7, "F11": -0.71, "F12": -0.71, "F13": -0.72, "F14": -0.68}, "mean_basin_volumes_Å3": {"Li": 3.3, "V": 7.0, "O": 14.6, "F": 14.2}}, "structure": {"cell": {"a": 7.32, "b": 7.229, "c": 8.165, "alpha": 77.55, "beta": 63.25, "gamma": 60.25}, "sites": [["Li", "1a", 0, 0, 0], ["Li", "1a", 0.2341, 0.5664, 0.5082], ["V", "1a", 0.134, 0.08, 0.5227], ["V", "1a", 0.397, 0.1014, 1.0095], ["V", "1a", 0.42, 0.5676, 0.0288], ["V", "1a", 0.6689, 0.0965, 0.4886], ["V", "1a", 0.6701, 0.5612, 0.5033], ["V", "1a", 0.9231, 0.5929, 0.9901], ["O", "1a", 0.0964, 0.6653, 0.9999], ["O", "1a", 0.4429, 0.2879, 0.0422], ["O", "1a", 0.58, 0.3616, 0.4721], ["O", "1a", 0.6655, 0.5118, 0.023], ["O", "1a", 0.9066, 1.0112, 0.5162], ["O", "1a", 0.927, 0.3757, 0.4859], ["F", "1a", -0.0011, 0.1031, 0.7748], ["F", "1a", 0.0434, 0.5329, 0.7444], ["F", "1a", 0.0776, 0.2889, 0.0453], ["F", "1a", 0.232, 0.6162, 0.2763], ["F", "1a", 0.2959, 0.0141, 0.2589], ["F", "1a", 0.3092, 0.8787, -0.0114], ["F", "1a", 0.33, 0.7664, 0.5428], ["F", "1a", 0.3568, 0.1639, 0.487], ["F", "1a", 0.5227, 0.5409, 0.7654], ["F", "1a", 0.4708, 0.13, 0.751], ["F", "1a", 0.7035, 0.8734, 0.9466], ["F", "1a", 0.676, 0.8107, 0.5409], ["F", "1a", 0.7271, 0.6472, 0.2539], ["F", "1a", 0.7872, 0.0383, 0.2475]], "relaxed_in": "r²SCAN+U (U = 1 eV on V)", "starting_structure": "a calculated one from the Materials Project"}, "ground_state": {"method": "r²SCAN+U", "program": "our DFT code", "energy_above_hull_meV_per_atom": 32, "magnetic_order": "ferrimagnetic"}, "notes_on_the_results": {"notes": ["The remaining notes are on the crystal's structure and ground state.", "The crystal's relaxation moved far from the starting structure."]}, "run_times": {"this_property": ["Our DFT code, r²SCAN+U single point with Bader charges (28 atoms, 150 k-points, spin-polarised): 3.3 min on 16 vCPUs (Intel Xeon)."]}}